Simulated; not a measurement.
{"series": "Core levels after a step on hydroxylated monoclinic HfO₂(-111), with 2.3 terminal OH, 2.3 bridging OH and 2.3 H₂O per nm²: M(NMe₂)₄ binds at O–H and loses NMe₂ as HNMe₂", "what_changes": "the central atom M", "about": "These values are gathered from the members' own records, and the series may have further members that aren't given here. A pair of members is compared in the methods that have both. The methods disagree on it if two put it in opposite orders, each by more than any stated margin, and it's otherwise too close to tell if one is within that margin. Signs are counted likewise. A percentage is null where the mean size is within the margin. Agreement between methods doesn't show that they're right.", "quantities": [{"quantity": "N 1s binding energy from the clean face's vacuum level, in eV", "methods_and_checks": ["Plane-wave PAW DFT in VASP 6.6.1, as the difference of total energies with and without a core hole, corrected on a surface for the hole's periodic images. Each functional takes the same structure, which r²SCAN+rVV10 in our DFT code relaxed, mostly from a learned potential's proposal. Each element's binding energies are tied to one measured line, so the functionals' agreement on their size shows little, and it's their changes between members that test them. The runs have a frozen core, and on our test molecules r²SCAN's 2p shifts of Al, Si, P and S were on average 6 to 7% larger than all-electron PySCF's, by up to 0.6 eV, and some metals' were off by as large a share or more. A small shift whose initial- and final-state parts nearly cancel can be off by a larger one. A member with unlike atoms of an element gives the sort that its note names. Unless the quantity names an element, that atom can be of another element from one member to the next, as the one that binds comes first. Outside metals each face has its own zero, its vacuum level, so a change of binding energy between faces includes that of their potentials, and spectra wouldn't show it as it stands. Members can differ in their site and coverage, and their own records have the known errors."], "members": [{"member": "Sn", "note": "1s of N in C6H18N3Sn, bonded to 2 C and Sn, and to Hf of the surface; its own record has a doubt; its sort is unchecked against measurements", "r²SCAN": 403.03, "HSE06": 403.11, "PBEsol": 403.17}, {"member": "Zr", "note": "1s of N in C6H18N3Zr, bonded to 2 C and Zr, and to Hf of the surface; its own record has a doubt; its sort is unchecked against measurements", "r²SCAN": 403.08, "HSE06": 403.18, "PBEsol": 403.22}], "agreement": {"margin": 0.1, "all methods": {"on_each_member's_sign": {"agree": 2, "disagree": 0}, "on_each_pair's_order": {"agree": 0, "disagree": 0, "too_close_to_tell": 1}}, "HSE06 against r²SCAN": {"on_each_member's_sign": {"agree": 2, "disagree": 0}, "on_each_pair's_order": {"agree": 0, "disagree": 0, "too_close_to_tell": 1}, "mean_difference": 0.09, "mean_absolute_difference_as_percent_of_the_mean_size": 0.0, "mean_absolute_difference_in_changes_between_members_as_percent_of_their_mean_size": null}, "PBEsol against r²SCAN": {"on_each_member's_sign": {"agree": 2, "disagree": 0}, "on_each_pair's_order": {"agree": 0, "disagree": 0, "too_close_to_tell": 1}, "mean_difference": 0.14, "mean_absolute_difference_as_percent_of_the_mean_size": 0.0, "mean_absolute_difference_in_changes_between_members_as_percent_of_their_mean_size": null}}}, {"quantity": "C 1s binding energy from the clean face's vacuum level, in eV", "methods_and_checks": ["Plane-wave PAW DFT in VASP 6.6.1, as the difference of total energies with and without a core hole, corrected on a surface for the hole's periodic images. Each functional takes the same structure, which r²SCAN+rVV10 in our DFT code relaxed, mostly from a learned potential's proposal. Each element's binding energies are tied to one measured line, so the functionals' agreement on their size shows little, and it's their changes between members that test them. The runs have a frozen core, and on our test molecules r²SCAN's 2p shifts of Al, Si, P and S were on average 6 to 7% larger than all-electron PySCF's, by up to 0.6 eV, and some metals' were off by as large a share or more. A small shift whose initial- and final-state parts nearly cancel can be off by a larger one. A member with unlike atoms of an element gives the sort that its note names. Unless the quantity names an element, that atom can be of another element from one member to the next, as the one that binds comes first. Outside metals each face has its own zero, its vacuum level, so a change of binding energy between faces includes that of their potentials, and spectra wouldn't show it as it stands. Members can differ in their site and coverage, and their own records have the known errors."], "members": [{"member": "Sn", "note": "1s of C in C6H18N3Sn, bonded to 3 H and N; its own record has a doubt; its sort is unchecked against measurements", "r²SCAN": 289.86, "HSE06": 289.88, "PBEsol": 289.8}, {"member": "Zr", "note": "1s of C in C6H18N3Zr, bonded to 3 H and N; its own record has a doubt; its sort is unchecked against measurements", "r²SCAN": 290.45, "HSE06": 290.48, "PBEsol": 290.43}], "agreement": {"margin": 0.1, "all methods": {"on_each_member's_sign": {"agree": 2, "disagree": 0}, "on_each_pair's_order": {"agree": 1, "disagree": 0}}, "HSE06 against r²SCAN": {"on_each_member's_sign": {"agree": 2, "disagree": 0}, "on_each_pair's_order": {"agree": 1, "disagree": 0}, "mean_difference": 0.025, "mean_absolute_difference_as_percent_of_the_mean_size": 0.0, "mean_absolute_difference_in_changes_between_members_as_percent_of_their_mean_size": 1.7}, "PBEsol against r²SCAN": {"on_each_member's_sign": {"agree": 2, "disagree": 0}, "on_each_pair's_order": {"agree": 1, "disagree": 0}, "mean_difference": -0.04, "mean_absolute_difference_as_percent_of_the_mean_size": 0.0, "mean_absolute_difference_in_changes_between_members_as_percent_of_their_mean_size": 6.8}}}, {"quantity": "shift from the substrate's own line, of a surface atom that the species has changed, in eV", "methods_and_checks": ["Plane-wave PAW DFT in VASP 6.6.1, as the difference of total energies with and without a core hole, corrected on a surface for the hole's periodic images. Each functional takes the same structure, which r²SCAN+rVV10 in our DFT code relaxed, mostly from a learned potential's proposal. Each element's binding energies are tied to one measured line, so the functionals' agreement on their size shows little, and it's their changes between members that test them. The runs have a frozen core, and on our test molecules r²SCAN's 2p shifts of Al, Si, P and S were on average 6 to 7% larger than all-electron PySCF's, by up to 0.6 eV, and some metals' were off by as large a share or more. A small shift whose initial- and final-state parts nearly cancel can be off by a larger one. A member with unlike atoms of an element gives the sort that its note names. Unless the quantity names an element, that atom can be of another element from one member to the next, as the one that binds comes first. Outside metals each face has its own zero, its vacuum level, so a change of binding energy between faces includes that of their potentials, and spectra wouldn't show it as it stands. Members can differ in their site and coverage, and their own records have the known errors."], "members": [{"member": "Sn", "note": "1s of surface O bonded to H and Hf, and to Sn of the species; its own record has a doubt; its sort is unchecked against measurements", "r²SCAN": 1.64, "HSE06": 1.63, "PBEsol": 1.46}, {"member": "Zr", "note": "1s of surface O bonded to H and Hf, and to Zr of the species; its own record has a doubt; its sort is unchecked against measurements", "r²SCAN": 1.78, "HSE06": 1.81, "PBEsol": 1.62}], "agreement": {"margin": 0.1, "all methods": {"on_each_member's_sign": {"agree": 2, "disagree": 0}, "on_each_pair's_order": {"agree": 1, "disagree": 0}}, "HSE06 against r²SCAN": {"on_each_member's_sign": {"agree": 2, "disagree": 0}, "on_each_pair's_order": {"agree": 1, "disagree": 0}, "mean_difference": 0.01, "mean_absolute_difference_as_percent_of_the_mean_size": 1.2, "mean_absolute_difference_in_changes_between_members_as_percent_of_their_mean_size": 28.6}, "PBEsol against r²SCAN": {"on_each_member's_sign": {"agree": 2, "disagree": 0}, "on_each_pair's_order": {"agree": 1, "disagree": 0}, "mean_difference": -0.17, "mean_absolute_difference_as_percent_of_the_mean_size": 9.9, "mean_absolute_difference_in_changes_between_members_as_percent_of_their_mean_size": 14.3}}}]}